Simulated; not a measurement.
{"formula": "Tb3CuSnS7", "space_group": "P6_3", "property": "second-order optical susceptibility", "method": {"name": "r²SCAN perturbation theory to third order, for the electrons at low frequency with the ions held", "program": "Our DFT code for the response for the crystal's structure, with our own scripts for the figures over directions", "known_error": "In our tests on 17 crystals with gaps over 1.5 eV in r²SCAN, a main entry was typically 15% from the one measured with infrared light and at worst 3 times it, in NaNO₂, and small entries were far rougher."}, "notes": ["The response has local fields but no excitons, and keeps r²SCAN's own gap, which is about 2.0 eV on its k-mesh, though a mesh can miss the band edges.", "d is half of χ⁽²⁾, in Voigt's notation with x along a and z along c. Symmetry, and Kleinman's at low frequency, gives the entries that aren't listed, and all change sign in the inverted crystal.", "A powder's d is Kurtz and Perry's root mean square over orientations, which ignores phase matching. The largest d is a size, without its sign.", "Copper's filled 3d levels lie too high in r²SCAN, which often makes the gap far too narrow, so the electrons' response may be several times too large.", "Where a cation has a lone pair, as Pb, Bi and Sn can, r²SCAN can greatly overstate the polar distortion, as it did in PbTiO₃ and Sn₂P₂S₆.", "The tests that give the known error had no compound of Tb.", "The values leave out spin–orbit coupling.", "The remaining notes are on the crystal's structure and ground state.", "Tb is calculated as trivalent, with its 4f electrons held in the core, so their moment and levels are left out. Its PAW file is pslibrary's, regenerated with an added f projector that was set by agreement with VASP.", "r²SCAN puts Cu's and Ag's filled d levels too high, so such a compound's gap is typically 0.6 to 1.1 eV too narrow, and can close.", "The ground state's values with spin–orbit coupling are our DFT code's without it, plus the changes that VASP finds in r²SCAN, since our DFT code can't add it with our PAW files that hold 4f electrons in the core."], "values": {"powder_d_pm_per_V": 4.19, "largest_d_with_pump_and_harmonic_polarised_alike_pm_per_V": 5.89, "light_polarised_for_that_d": "along c", "d_pm_per_V": {"d33": -5.89, "d31": -2.75}, "refractive_indices_for_light_polarised": {"across c": 2.693, "along c": 2.667}, "miller_ratio_pm_per_V": 0.018}, "structure": {"cell": {"a": 9.756, "c": 6.251}, "sites": [["Tb", "6c", 0.1522, 0.3601, 0], ["Cu", "2a", 0, 0, 0.1122], ["Sn", "2b", "1/3", "2/3", 0.4342], ["S", "2b", "1/3", "2/3", 0.815], ["S", "6c", 0.0829, 0.5615, 0.2555], ["S", "6c", 0.1152, 0.2604, 0.5802]], "relaxed_in": "r²SCAN", "starting_structure": "a calculated one from the Materials Project"}, "ground_state": {"method": "r²SCAN", "program": "our DFT code", "energy_above_hull_meV_per_atom": 1, "magnetic_order_without_4f_moments": "none"}, "notes_on_the_results": {"notes": ["Miller's ratio is the powder's d over the cube of the mean linear susceptibility. The run bounds its own numerical error at 0.01 pm/V in an entry of d, which leaves out the errors of the cutoff and the PAW data.", "The structure was relaxed with older ones, and in this build has forces of up to 0.04 eV/Å. That build's file for Tb also holds the 4f electrons in the core. It would give a slightly different structure, which could change the smaller entries, but all the values are for the printed structure."]}, "run_times": {"this_property": ["Our DFT code, r²SCAN DFPT Raman tensors and χ⁽²⁾ with their ground state (24 atoms, 36 k-points, further k-points of its own for the field's response): 7.9 min on 16 vCPUs (Intel Xeon)."]}}